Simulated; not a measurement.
{"molecule": "CrO", "what": "How chromium monoxide ionises, takes up an electron and breaks into ions, in the gas", "formula": "CrO", "about": "Each species is calculated as one molecule in vacuum, in its lowest form found. Molecules are chosen to fill series, and some have never been made.", "series": ["The ions of MO, in the gas", "The ions of CrOₙ, in the gas", "The ions of CrOFₙ, in the gas", "The ions of CrOClₙ, in the gas", "The ions of CrOBrₙ, in the gas", "The ions of CrO(OH)ₙ, in the gas", "Ions by the loss of O from MO, in the gas", "Ions by the loss of O from CrOₙ, in the gas", "Ions by the loss of O from CrOFₙ, in the gas", "Ions by the loss of O from CrOClₙ, in the gas", "Ions by the loss of O from CrOBrₙ, in the gas", "Ions by the loss of O from CrO(OH)ₙ, in the gas"], "method": {"program": "PySCF 2.15.1, with density fitting. Our own code converges most of its orbitals, by direct minimisation, moves the atoms, and does some of its sums in a faster order.", "structures": "Relaxed in ωB97X-D3(BJ) and def2-TZVP (def2-SVP on C and H past 12 atoms), with core potentials beyond Kr, and with diffuse s and p functions for an anion. Differences of its forces gave the harmonic vibrations. Hirshfeld's charges and spins rest on spherical, spin-restricted Hartree–Fock atoms in their ground configurations, with fractional fillings.", "search": "A neutral's shapes, conformers and spins were searched with the learned potential OrbMol-v2, and then with DFT. Each ion was relaxed in its likely spins, first in def2-SVP, from the neutral's structure, from forms that the potential proposed and, with up to 8 atoms, from stretched and bent ones. It's the lowest form that any start reached, even if its bonds changed. Other isomers weren't searched for, and may lie lower.", "energies": "Differences of single points on those structures, with all electrons and scalar relativity (X2C), in x2c-TZVPPall with diffuse s, p and d functions (on H, x2c-TZVPall with a diffuse s). Each electronic state is the lowest found in ωB97X-D3(BJ), and the other methods start from it. Open shells are unrestricted, and so is a singlet where that was found to lower it. The main method is ωB97M-V, whose VV10 term is added after convergence, and B2GP-PLYP is a double hybrid. Each species has the spin that is lowest in ωB97M-V, unless all three other functionals put another lower. PBE0, and r²SCAN more so, tend to spread a hole or an extra electron too widely, which makes such ions too stable. An anion counts only if it holds its electron, in ωB97M-V and at its own structure, since the energy of one that doesn't depends on the basis.", "CCSD(T)": "On BHandHLYP's determinant of the same state, in x2c-QZVPPall with diffuse s to f functions (on H, x2c-TZVPPall with diffuse s and p). The empty orbitals are cut to the natural ones with fillings over about 10⁻⁴, and MP2 adds the rest. The valence is correlated, with the outer core of groups 1 to 12 and the filled d shell of groups 13 and 14. It isn't extrapolated to a complete basis.", "shared_terms": "Every method's value includes the same spin–orbit shift, from two-component X2C with Boettger's screening, in a split-valence basis, with 30% exact and 70% non-collinear Slater exchange, whose spin part is scaled where a transition metal's spin would otherwise change. In tests that scaling itself lowered a state by up to 0.14 eV (2% of an ionisation energy), and which states had it isn't recorded. The shift can also miss much of a degenerate level's lowering, which matters most in small radicals of heavy metals. Adiabatic values and thresholds are for 0 K, with the same unscaled zero-point energies. Vertical ones have none. An affinity is positive where the anion lies below the neutral.", "neutrals_whose_search_was_refined_in_PBE0-D3(BJ)_in_dft": ["CrO"]}, "checks_against_measurements": ["On 24 measured vertical ionisation energies of transition metals' compounds (d⁰ and d¹⁰ halides and oxides, metallocenes and two carbonyls), ωB97M-V is off by a mean of 0.22 eV (2.3%), which passes the limit of 5% that was set beforehand, as do its trends. It had no case like this one, so this counts as unchecked.", "On 23 measured adiabatic ionisation energies of transition metals' compounds (small oxides, carbonyls, Cp compounds and three monofluorides), ωB97M-V is off by a mean of 0.22 eV (2.9%), which passes the limit of 5% that was set beforehand, as do its trends. Its mean signed error is -1.8%, and its largest is 0.68 eV. Its differences between related molecules are 16% off, and 37 of the 38 that are clearly not zero have the right sign. The other methods' mean errors are PBE0-D3(BJ) 2.4% on 23, r²SCAN-D4 2.7% on 23, B2GP-PLYP-D3(BJ) 7.1% on 23, CCSD(T) 1.7% on 14.", "On 36 measured adiabatic electron affinities of transition metals' compounds (mostly oxides and carbonyls, with only two halides), ωB97M-V is off by a mean of 0.20 eV (9.8%), which passes the limit of 12% that was set beforehand, as do its trends. Its mean signed error is -5.6%, and its largest is 0.82 eV. Its differences between related molecules are 32% off, and 71 of the 72 that are clearly not zero have the right sign. The other methods' mean errors are PBE0-D3(BJ) 9.5% on 36, r²SCAN-D4 10.7% on 36, B2GP-PLYP-D3(BJ) 18.5% on 36, CCSD(T) 4.9% on 30.", "On 14 measured vertical detachment energies (two thirds of them of metal halides' closed-shell anions), ωB97M-V is off by a mean of 0.13 eV (2.7%), but that is too few to judge. It gave no value for 1 more. Its mean signed error is -2.0%, and its largest is 0.22 eV. Its differences between related molecules are 17% off, and 5 of the 5 that are clearly not zero have the right sign. The other methods' mean errors are PBE0-D3(BJ) 11.1% on 14, r²SCAN-D4 15.0% on 14, B2GP-PLYP-D3(BJ) 5.4% on 14, CCSD(T) 1.2% on 14.", "On 16 measured thresholds of dissociative ionisation (of halomethanes, three hydrides and three carbonyls), ωB97M-V is off by a mean of 0.25 eV (2.1%), which passes the limit of 3% that was set beforehand, as do its trends. It had no case like this one, so this counts as unchecked.", "Vertical affinities and the other thresholds have no check of their own."], "check_of_the_search": "120 of these molecules, of up to 25 atoms, were drawn at random and calculated again from other starts, with twice the search. Of 63 main-group ones, 59 kept their ionisation energies and adiabatic affinity within 0.05 eV (about 0.5% of an ionisation energy), and in 1 a value changed by over 0.2 eV or only one search found the ion. Of 57 with a transition metal, 54 kept their ionisation energies and adiabatic affinity within 0.05 eV (about 0.5% of an ionisation energy), and in none a value changed by over 0.2 eV or only one search found the ion.", "check_in_a_second_code": "Psi4 1.11 repeated ωB97M-V's single points for 56 small molecules drawn at random, from its own first guess and with no search for the electronic state. Of 99 adiabatic ionisation energies and affinities, 88 agree within 0.02 eV (about 0.2% of an ionisation energy, or 1% of an affinity), and 9 differ by over 0.1 eV. In 8 of those Psi4's total energies are the higher, as they would be if it stopped in a higher state. The median difference is 0.3 meV. ", "doubts": ["Some of these results are doubtful; see the notes after them."], "ionisation": {"vertical_ionisation_energy": {"eV": {"ωB97M-V": 8.04, "PBE0-D3(BJ)": 8.24, "r²SCAN-D4": 8.43, "B2GP-PLYP-D3(BJ)": 8.27, "CCSD(T)": 8.14}, "agreement": "They agree on its sign, and span 0.39 eV (5% of ωB97M-V's).", "of_which_eV": {"spin–orbit": 0.01}}, "adiabatic_ionisation_energy": {"eV": {"ωB97M-V": 8.01, "PBE0-D3(BJ)": 8.23, "r²SCAN-D4": 8.42, "B2GP-PLYP-D3(BJ)": 8.23, "CCSD(T)": 8.12}, "agreement": "They agree on its sign, and span 0.41 eV (5% of ωB97M-V's).", "of_which_eV": {"zero-point": 0.0, "spin–orbit": 0.01}}, "the_ion's_relaxation_from_the_neutral's_structure_in_ωB97M-V_eV": -0.03, "the_orbital_that_is_emptied_in_ωB97M-V": {"percent_on": {"Cr 4s": 61, "Cr 3d": 20, "O 2p": 10, "beyond the free atoms' filled and partly filled shells": 8}, "rms_radius_Å": 1.7, "without_that_electron_it_is_a": "quartet"}}, "attachment": {"vertical_electron_affinity": {"eV": {"ωB97M-V": 1.19, "PBE0-D3(BJ)": 0.93, "r²SCAN-D4": 0.87, "B2GP-PLYP-D3(BJ)": 1.44, "CCSD(T)": 1.2}, "agreement": "They agree on its sign, and span 0.57 eV (48% of ωB97M-V's).", "of_which_eV": {"spin–orbit": 0.0}}, "adiabatic_electron_affinity": {"eV": {"ωB97M-V": 1.17, "PBE0-D3(BJ)": 1.16, "r²SCAN-D4": 1.25, "B2GP-PLYP-D3(BJ)": 1.48, "CCSD(T)": 1.15}, "agreement": "They agree on its sign, and span 0.33 eV (28% of ωB97M-V's).", "of_which_eV": {"zero-point": 0.0, "spin–orbit": -0.01}}, "anion's_vertical_detachment_energy": {"eV": {"ωB97M-V": 1.24, "PBE0-D3(BJ)": 1.22, "r²SCAN-D4": 1.32, "B2GP-PLYP-D3(BJ)": 1.78, "CCSD(T)": 1.28}, "agreement": "They agree on its sign, and span 0.56 eV (45% of ωB97M-V's).", "of_which_eV": {"spin–orbit": -0.01}}, "the_ion's_relaxation_from_the_neutral's_structure_in_ωB97M-V_eV": 0.01, "the_extra_electron's_orbital_in_the_relaxed_anion_in_ωB97M-V": {"percent_on": {"Cr 3d": 41, "O 2p": 40, "beyond the free atoms' filled and partly filled shells": 19}, "rms_radius_Å": 1.6, "without_that_electron_it_is_a": "quintet"}}, "breaking": {"a_threshold_is": "The least energy that an electron has to bring, for two parts at rest in their lowest forms. An ion can appear later than that, since no barrier or rate of breaking is calculated, and attachment happens only at the molecule's resonances, which aren't calculated either. A negative threshold means that the step gives out energy. To break a bond into neutrals or an ion pair, an electron usually has to excite the molecule first, which can take several eV more than the energy given. Only the breaks that are listed were calculated, and another, such as one within a ligand or the loss of H2 or HX, may need less.", "breaks": [{"parts": [{"species": "Cr", "name": "chromium atom", "spins": {"Cr": "septet", "Cr⁺": "sextet", "Cr⁻": "sextet"}, "in_ωB97M-V_eV": {"adiabatic ionisation energy": 6.77, "adiabatic electron affinity": 0.56}}, {"species": "O", "name": "oxygen atom", "spins": {"O": "triplet", "O⁺": "quartet", "O⁻": "doublet"}, "in_ωB97M-V_eV": {"adiabatic ionisation energy": 13.79, "adiabatic electron affinity": 1.47}}], "thresholds": [{"bond dissociation energy at 0 K": "CrO → Cr + O", "eV": {"ωB97M-V": 4.21, "PBE0-D3(BJ)": 4.13, "r²SCAN-D4": 4.67, "B2GP-PLYP-D3(BJ)": 3.96, "CCSD(T)": 4.58}, "agreement": "They agree on its sign, and span 0.71 eV (17% of ωB97M-V's).", "of_which_eV": {"zero-point": -0.06, "spin–orbit": 0.01}}, {"dissociative ionisation": "e⁻ + CrO → Cr⁺ + O + 2 e⁻", "eV": {"ωB97M-V": 10.98, "PBE0-D3(BJ)": 11.2, "r²SCAN-D4": 12.04, "B2GP-PLYP-D3(BJ)": 10.72, "CCSD(T)": 11.36}, "agreement": "They agree on its sign, and span 1.32 eV (12% of ωB97M-V's).", "of_which_eV": {"zero-point": -0.06, "spin–orbit": 0.01}, "dissociation_energy_of_CrO⁺_into_these_in_ωB97M-V_eV": 2.96}, {"dissociative ionisation": "e⁻ + CrO → Cr + O⁺ + 2 e⁻", "eV": {"ωB97M-V": 18.0, "PBE0-D3(BJ)": 17.96, "r²SCAN-D4": 18.36, "B2GP-PLYP-D3(BJ)": 17.61, "CCSD(T)": 18.08}, "agreement": "They agree on its sign, and span 0.75 eV (4% of ωB97M-V's).", "of_which_eV": {"zero-point": -0.06, "spin–orbit": 0.01}, "dissociation_energy_of_CrO⁺_into_these_in_ωB97M-V_eV": 9.98}, {"dissociative attachment": "e⁻ + CrO → Cr⁻ + O", "eV": {"ωB97M-V": 3.65, "PBE0-D3(BJ)": 3.81, "r²SCAN-D4": 4.35, "B2GP-PLYP-D3(BJ)": 3.49, "CCSD(T)": 3.95}, "agreement": "They agree on its sign, and span 0.86 eV (24% of ωB97M-V's).", "of_which_eV": {"zero-point": -0.06, "spin–orbit": 0.01}, "dissociation_energy_of_CrO⁻_into_these_in_ωB97M-V_eV": 4.82}, {"dissociative attachment": "e⁻ + CrO → Cr + O⁻", "eV": {"ωB97M-V": 2.74, "PBE0-D3(BJ)": 2.76, "r²SCAN-D4": 3.18, "B2GP-PLYP-D3(BJ)": 2.58, "CCSD(T)": 3.19}, "agreement": "They agree on its sign, and span 0.61 eV (22% of ωB97M-V's).", "of_which_eV": {"zero-point": -0.06, "spin–orbit": 0.01}, "dissociation_energy_of_CrO⁻_into_these_in_ωB97M-V_eV": 3.91}, {"ion pair": "e⁻ + CrO → Cr⁺ + O⁻ + e⁻", "eV": {"ωB97M-V": 9.51, "PBE0-D3(BJ)": 9.83, "r²SCAN-D4": 10.55, "B2GP-PLYP-D3(BJ)": 9.35, "CCSD(T)": 9.97}, "agreement": "They agree on its sign, and span 1.20 eV (13% of ωB97M-V's).", "of_which_eV": {"zero-point": -0.06, "spin–orbit": 0.01}}]}], "notes": ["In ωB97M-V the lowest dissociative ionisation here is e⁻ + CrO → Cr⁺ + O + 2 e⁻, at 10.98 eV. It's the lowest in the other methods too.", "In ωB97M-V the lowest dissociative attachment here is e⁻ + CrO → Cr + O⁻, at 2.74 eV. It's the lowest in the other methods too."]}, "structures": [{"species": "CrO", "spin": "quintet", "⟨S²⟩_in_ωB97M-V": 6.14, "in_ωB97X-D3(BJ)": {"parts": [{"part": "Cr", "count": 1, "Hirshfeld_charge_e": 0.45, "Hirshfeld_spin": 4.17}, {"part": "O", "count": 1, "distances_Å": {"Cr–O": 1.597}, "Hirshfeld_charge_e": -0.45, "Hirshfeld_spin": -0.17}], "zero_point_energy_eV": 0.056, "harmonic_wavenumbers_cm⁻¹": "905", "atoms_Å": "Cr 0.000 0.000 0.000; O -1.261 0.453 0.869"}}, {"species": "CrO⁺", "spin": "quartet", "⟨S²⟩_in_ωB97M-V": 3.93, "spins_relaxed": ["doublet", "quartet", "sextet"], "starts_relaxed": {"by DFT": 9}, "in_ωB97X-D3(BJ)": {"parts": [{"part": "Cr", "count": 1, "Hirshfeld_charge_e": 1.24, "Hirshfeld_spin": 3.26}, {"part": "O", "count": 1, "distances_Å": {"Cr–O": 1.554}, "Hirshfeld_charge_e": -0.24, "Hirshfeld_spin": -0.26}], "zero_point_energy_eV": 0.059, "harmonic_wavenumbers_cm⁻¹": "952", "atoms_Å": "Cr 0.000 0.000 0.000; O -1.235 0.421 0.844"}}, {"species": "CrO⁻", "spin": "sextet", "⟨S²⟩_in_ωB97M-V": 8.82, "spins_relaxed": ["doublet", "quartet", "sextet"], "electronic_energies_of_other_low_spins_over_this_one_eV": {"quartet": {"ωB97M-V": -0.02, "PBE0-D3(BJ)": 0.22, "r²SCAN-D4": 0.37, "B2GP-PLYP-D3(BJ)": 0.05}}, "starts_relaxed": {"by DFT": 9}, "in_ωB97X-D3(BJ)": {"parts": [{"part": "Cr", "count": 1, "Hirshfeld_charge_e": -0.32, "Hirshfeld_spin": 5.05}, {"part": "O", "count": 1, "distances_Å": {"Cr–O": 1.665}, "Hirshfeld_charge_e": -0.68, "Hirshfeld_spin": -0.05}], "zero_point_energy_eV": 0.052, "harmonic_wavenumbers_cm⁻¹": "845", "atoms_Å": "Cr 0.000 0.000 0.000; O -1.322 0.453 0.905"}}], "notes_on_the_results": {"doubts": ["ωB97M-V is 0.46 eV from CCSD(T) for e⁻ + CrO → Cr⁺ + O⁻ + e⁻ (and over 0.35 eV for 3 more thresholds), so the main value is unsure.", "CCSD(T) is unsure, since its triples move it by 0.87 eV for e⁻ + CrO → Cr⁺ + O + 2 e⁻ (and over 0.6 eV for 5 more thresholds).", "In the reference determinant of B2GP-PLYP-D3(BJ), CrO is a mixture of spins (⟨S²⟩ is 6.56, against 6.00 for a pure quintet), which makes B2GP-PLYP-D3(BJ) less sure.", "In the reference determinant of CCSD(T), CrO⁺ is a mixture of spins (⟨S²⟩ is 4.21, against 3.75 for a pure quartet), which makes CCSD(T) and B2GP-PLYP-D3(BJ) less sure.", "The methods disagree on the spin of CrO⁻: the quartet is lower in ωB97M-V, by up to 0.02 eV. The relaxed CrO⁻ is taken as the sextet in every method.", "In the reference determinant of CCSD(T), CrO⁺ at the neutral's structure is a mixture of spins (⟨S²⟩ is 4.36, against 3.75 for a pure quartet), which makes CCSD(T) and B2GP-PLYP-D3(BJ) less sure.", "In the reference determinant of CCSD(T), CrO⁻ at the neutral's structure is a mixture of spins (⟨S²⟩ is 4.13, against 3.75 for a pure quartet), which makes CCSD(T) and B2GP-PLYP-D3(BJ) less sure.", "In the reference determinant of CCSD(T), CrO at the anion's structure is a mixture of spins (⟨S²⟩ is 6.52, against 6.00 for a pure quintet), which makes CCSD(T) and B2GP-PLYP-D3(BJ) less sure."]}, "run_times": ["ωB97X-D3(BJ) relaxations of a neutral species, with its vibrations, and its single points in four functionals and with spin–orbit coupling, and its ions at that structure, its Hartree–Fock orbitals and its dipole in small fields, in PySCF, 3 runs (1 to 2 atoms): 36 to 220 s each on 4 vCPUs (AMD EPYC).", "CCSD(T) in a quadruple-zeta basis, in PySCF, 9 runs (1 to 2 atoms): 5 to 129 s each on 4 vCPUs (AMD EPYC, Intel Xeon).", "ωB97X-D3(BJ) relaxations of a cation, with its vibrations, and its single points in four functionals and with spin–orbit coupling, in PySCF, 3 runs (1 to 2 atoms): 7 to 124 s each on 4 vCPUs (AMD EPYC).", "ωB97X-D3(BJ) relaxations of an anion, with its vibrations, and its single points in four functionals and with spin–orbit coupling, in PySCF, 3 runs (1 to 2 atoms): 10 to 149 s each on 4 vCPUs (AMD EPYC)."]}